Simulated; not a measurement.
{"formula": "Sb", "space_group": "R-3m", "property": "dilute substitutional solute", "of": {"solute": "Ge"}, "method": {"name": "r²SCAN+rVV10 supercell, relaxed in a fixed cell and corrected for its strain", "program": "dft", "known_error": "In pure non-magnetic metals, plain r²SCAN missed 22 measured heats of solution by 0.13 eV on average and up to 0.5, 32 changes of volume by 0.6 Å³ and up to 3.8, with transition metals' the worst, and 18 bindings with a vacancy by 0.07 eV and up to 0.2, and all three heats at saturation were 0.3 to 0.7 eV too high."}, "notes": ["One atom of Ge took the place of one of Sb in a supercell of 50 atoms that repeats every 11.3 Å, and the atoms were relaxed in the fixed cell.", "No site between the atoms was calculated. Each relaxation kept its starting symmetry, so a lower form with less would have been missed. Zero-point motion and the entropy of vibrations are left out.", "The values leave out spin–orbit coupling."], "values": {"replaces": "Sb", "heat_of_solution_from_its_element_eV": 0.26, "heat_of_solution_at_saturation_eV": 0.26, "change_of_volume_Å3_per_solute_atom": -11.6}, "structure": {"cell": {"a": 4.327, "c": 11.343}, "sites": [["Sb", "6c", 0, 0, 0.2332]], "relaxed_in": "r²SCAN+rVV10", "starting_structure": "a measured one from the Crystallography Open Database"}, "ground_state": {"method": "r²SCAN+rVV10", "program": "dft", "energy_above_hull_meV_per_atom": 0, "magnetic_order": "none"}, "notes_on_the_results": {"notes": ["Its heat of solution is 0.26 eV, counted from Ge (space group Fd-3m). None of the compounds of Ge that were calculated would form first, so the heat at saturation is the same. The higher that is, the less dissolves.", "Relaxing moves the nearest atoms: 6 Sb by 0.06 to 0.16 Å inwards. By the cell's stress and the host's bulk modulus, each atom of Ge would shrink the crystal by 11.6 Å³, or 38% of a mean atom's volume. For the fixed cell's strain, 0.01 eV has been taken off its energy there. No moment was put on the solute."]}, "run_times": {"this_property": ["Choice of a supercell: 4 s on 16 vCPUs (Intel Xeon).", "r²SCAN+rVV10 single point, 3 runs (2 atoms, 3,125 k-points): 6 to 8 s each on 4 vCPUs (Intel Xeon), summing to 21 s.", "r²SCAN+rVV10 single point (50 atoms, 5×5×5 k-mesh): 79 s on 16 vCPUs (AMD EPYC).", "r²SCAN+rVV10 relaxation in a fixed cell, 2 runs (50 atoms, 3×3×3 k-mesh): 76 s (4 steps) and 81 s (7 steps) on 16 vCPUs (AMD EPYC).", "Together these used 65 vCPU-minutes.", "Its runs, timed or not, include those on the perfect crystal, but not any shared ones behind its elements' energies and its competing phases."]}}